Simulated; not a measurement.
{"formula": "FePd4Cu3", "space_group": "P4/mmm", "property": "optical response and colour of a metal", "method": {"name": "r²SCAN", "program": "dft", "known_error": "In our tests on 21 metals, its reflectance near 633 nm missed the measured one by 4 percentage points in the median, but by 19 to 28 in copper, TiN and AuAl₂, and in an earlier test by 38 in VN."}, "notes": ["The spectrum is that of independent particles, without local fields or spin–orbit coupling. The free electrons' damping isn't calculated, but taken as 0.1 eV. The transitions between bands are smeared by 0.1 eV, and their lifetimes, which would smooth peaks and dips, are left out.", "A reflectance is a flat surface's at normal incidence, and the colour is that of its mirror reflection in daylight. They and ε are means over polarisations. The film is free-standing and has that mean ε, and the sunlight is AM1.5G. The sphere is far smaller than the wavelength, and a value for a range is a mean over photon energy.", "r²SCAN puts the filled d bands of Cu too high, so any transitions from them begin too low, in a true metal by some tenths of an eV. These are the figures of the magnetic order that is given, and can change much with that order. The plasma energy and colour can be far off if the moments are false.", "The lowest plasmon is taken as the first energy at which ε₁ rises through zero with an ε₂ under 2, or under 5 if that zero is sharp.", "The remaining notes are on the crystal's structure and ground state.", "r²SCAN can give a metal moments that are too large, or that the real one lacks, and can choose the wrong order."], "values": {"unscreened_plasma_energy_of_free_electrons_eV": 4.95, "least_unscreened_plasma_energy_over_polarisations_eV": 4.57, "polarisation_of_plasmon_and_onset": "across c", "lowest_plasmon_eV": null, "interband_onset_eV": null, "reflectance_percent": {"450 nm": 61, "550 nm": 68, "633 nm": 71, "650 nm": 71}, "permittivity_at_633_nm": {"ε1": -16, "ε2": 25}, "interband_ε2": {"0.5 eV": 27, "0.75 eV": 40, "1 eV": 47, "1.25 eV": 50, "1.5 eV": 43, "2 eV": 23, "3 eV": 11, "5 eV": 5.3}, "plasmonic_quality_−ε1/ε2_at_633_nm": 0.66, "colour_CIELAB": {"L*": 86, "a*": 0, "b*": 6, "C*": 6}, "sunlight_absorbed_by_an_opaque_piece_percent": 33, "daylight_through_a_10_nm_film_percent": 21, "width_of_hyperbolic_range_eV": 0.0, "absorption_of_a_small_sphere_in_water_um2_per_um3": {"400 to 700 nm": 16, "700 to 1350 nm": 3.1}, "mean_interband_ε2_from_800_to_2500_nm": 44}, "structure": {"cell": {"a": 4.18, "c": 6.118}, "sites": [["Fe", "1a", 0, 0, 0], ["Pd", "4i", 0, 0.5, 0.2499], ["Cu", "1b", 0, 0, 0.5], ["Cu", "1c", 0.5, 0.5, 0], ["Cu", "1d", 0.5, 0.5, 0.5]], "relaxed_in": "r²SCAN", "starting_structure": "a calculated one from the Alexandria database"}, "ground_state": {"method": "r²SCAN", "program": "dft", "energy_above_hull_meV_per_atom": 0, "magnetic_order": "ferromagnetic"}, "notes_on_the_results": {"notes": ["The free electrons' plasma energy is 4.95 eV (5.1 across c and 4.6 along c). The plasmon is given for light polarised across c, where the crystal conducts best. That polarisation's ε₁ first rises through zero at 0.84 eV, but with an ε₂ of 41 that is too damped to count as a plasmon. That polarisation has no plasmon up to 24 eV.", "Up to 8 eV, the mean ε₂ of the transitions between bands has a local peak of 50 at 1.2 eV. For light polarised across c, the ε₂ of the transitions between bands is already over 1 at 0.3 eV, the lowest energy that is looked at, so no onset is given.", "The absorption of a small sphere of it in water has no strong, clear peak between 0.5 and 5 eV, but rises to 88 μm² per μm³ by 5 eV. The sphere's plasmon needs ε₁ near −3.5 and a small ε₂.", "From 0.56 eV to 0.83 eV, ε₁ is negative for one polarisation and positive for another, and that is the widest of several such stretches. But to count as hyperbolic it has to be larger in size than ε₂ in both, and no such range is 0.05 eV wide. Within that stretch it comes nearest at 0.68 eV, where ε is −14 + 47i across c and 14 + 47i along c."]}, "run_times": {"this_property": ["r²SCAN single point with independent-particle optics (8 atoms, 784 k-points, 59 empty bands, k·p interpolation between the k-points, spin-polarised): 31 min on 16 vCPUs (AMD EPYC)."]}}